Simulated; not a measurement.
{"formula": "CrNi3Sb4", "space_group": "P-3m1", "property": "Mössbauer parameters", "of": {"nucleus": "121Sb"}, "method": {"name": "r²SCAN", "program": "dft", "known_error": "In our tests its isomer shifts missed 16 measured ones by 0.5 mm/s on average, and its quadrupole couplings missed 83 measured ones of various elements, three of them Sb's, by 10% in the median."}, "notes": ["The parameters are for atoms at rest. Velocities are for the γ ray of 37.13 keV. The coupling is eQVzz, for the ground level's tabulated quadrupole moment Q of −543 mb (Stone, IAEA, INDC(NDS)-0833, 2021). A site's number counts its element's sites in the structure's order.", "The hyperfine field rests on the calculated magnetic order, leaves out its orbital and dipolar parts, and isn't given as a value. At Sb in Pd₂MnSb it was 15% too large (Phys. Rev. C 13, OSTI 7362589).", "The isomer shift is against InSb, from the density at the nucleus by a straight line that is fitted to the measured shifts of 16 sites. In our tests that line put InSb itself at +0.47 mm/s, and not at zero. How well it ranks similar crystals hasn't been tested.", "Spin–orbit coupling is left out, which can move the gradients at and beside Sb. In our tests it moved some heavy elements' by next to nothing, and Bi's in Bi₂Se₃ by over half.", "The gradients are those of the magnetic state, whose order, uneven filling of the orbitals or slight distortion can give a site a gradient or an asymmetry that the structure's symmetry forbids.", "The remaining notes are on the crystal's structure and ground state.", "r²SCAN puts the magnetic metals Cr, Fe and Co too low in energy beside many of their compounds, so one that has been made can seem unstable, most of all where that element is among its competing phases.", "r²SCAN can give a metal moments that are too large, or that the real one lacks, and can choose the wrong order."], "caution": "The crystal's structure or ground state is in some doubt; see the notes after the results.", "values": {"sites": {"Sb1": {"isomer_shift_mm_per_s": 0.79, "quadrupole_coupling_mm_per_s": -2.78, "Vzz_1e21_V_per_m2": 6.35, "asymmetry": 0, "Vzz_axis": "along c", "contact_hyperfine_field_T": null}, "Sb2": {"isomer_shift_mm_per_s": 0.26, "quadrupole_coupling_mm_per_s": -4.51, "Vzz_1e21_V_per_m2": 10.3, "asymmetry": 0, "Vzz_axis": "along c", "contact_hyperfine_field_T": null}}, "mean_isomer_shift_mm_per_s": 0.53}, "structure": {"cell": {"a": 3.979, "c": 10.576}, "sites": [["Cr", "1a", 0, 0, 0], ["Ni", "1b", 0, 0, 0.5], ["Ni", "2c", 0, 0, 0.2572], ["Sb", "2d", "1/3", "2/3", 0.1457], ["Sb", "2d", "1/3", "2/3", 0.6199]], "relaxed_in": "r²SCAN", "starting_structure": "a calculated one from the Materials Project"}, "ground_state": {"method": "r²SCAN", "program": "dft", "energy_above_hull_meV_per_atom": 21, "magnetic_order": "ferromagnetic", "kind_of_order_is_decided_in_this_method": false}, "notes_on_the_results": {"notes": ["At Sb1 the calculation gives a contact hyperfine field of −10.3 T, counted as positive along the crystal's net spin moment.", "At Sb2 the calculation gives a contact hyperfine field of −0.3 T, counted as positive along the crystal's net spin moment.", "By Löwdin's projections, Sb1's valence shell holds 1.66 s and 3.62 p electrons, of which the p orbital along the axis of Vzz holds 1.18 electrons, and the two across it 1.22 each on average; Sb2's valence shell holds 1.72 s and 3.46 p electrons, of which the p orbital along the axis of Vzz holds 1.09 electrons, and the two across it 1.19 each on average. These counts move charge from anions to cations, so they compare only between sites with like neighbours, and to about 0.03 electron. In our tests an imbalance of under 0.2 electron followed the gradient poorly. In a few test crystals an s electron was worth about −19 mm/s of shift, and a p electron +1.", "The remaining notes are on the crystal's structure and ground state.", "The magnetic order is undecided, since the lowest states are too close to rank with confidence."]}, "run_times": {"this_property": ["r²SCAN single point with electric field gradients, 2 runs (8 atoms, spin-polarised): 51 s (1,458 k-points) and 77 s (3,087 k-points) on 16 vCPUs (AMD EPYC).", "r²SCAN single point (8 atoms, 882 k-points, spin-polarised): 37 s on 16 vCPUs (AMD EPYC).", "Together these used 44 vCPU-minutes."]}}